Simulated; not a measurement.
{"film": "amorphous GeSe", "guest": "Ta", "method": "Plane-wave PAW DFT in our DFT code, at Γ, in fixed periodic cells with one added atom of the guest. Many starts were proposed by a learned potential, and r²SCAN found every structure here, with a cutoff of 330 eV, coarse grids and a held total spin. Energies are single points at those structures, with a free spin and the program's search for lower electronic states, in r²SCAN, r²SCAN+rVV10 and PBEsol at 570 eV, and in HSE06 and DD-PBE0 at 510 eV. (The cutoffs are smooth, and the program's warnings quote their upper ends, 10% higher.) Another method may prefer another site, spin or path than r²SCAN's. DD-PBE0 is PBE0 with 1/ε∞ of exact exchange, here 0.11. A full shell with a wide gap was tested for a magnetic state only in r²SCAN. There is no spin–orbit coupling, and no thermal or zero-point term. A cell's highest filled and lowest empty Kohn–Sham levels are given where they lie at the guest, shifted for its images, which can put them outside the gap.", "cells": "The film is modelled by 6 periodic cells, with no surface, which were chosen from 10 for a low energy and a wide gap. First a learned NEP potential quenched them from the melt at a median rate of about 0.5 K/ps under 0.3 GPa, and the learned PET-MAD-S 1.6 annealed those. r²SCAN, in an earlier build of our DFT code, then aged each by keeping whichever of over 100 local disturbances lowered it, and r²SCAN+rVV10 relaxed it to zero stress. This record uses 2 of them.", "check_against_measurements": "We found no measured energy of solution or charge level to check these against. In As₂Se₃, cells with Cu, Ag or Au are stablest at −1 at mid-gap, while tracers of all three drift as about +1 in the real glass. In HSE06, +1 lies under 0.1 eV higher (4% of the gap or less). The guest's Bader charge is nearly the same at both, so the glass holds the two further electrons. Ten ions' bonds in silica, two silicate glasses and As₂Se₃ were a mean of 3.7% from those in X-ray absorption, and mostly too long, which missed our mark of 3%. The measured ions have compensating charges nearby, which these lack, and six are in a glass of another composition.", "known_errors": "Cells scatter by a median 0.14 eV, and in 10 trials another seed's first search moved the stablest energy by a mean of 0.15 eV (each about 6% of a typical one), and at worst by 0.65 eV. In cells four times as large, 9 energies at charge +1 moved by a mean of 0.02 eV (about 1%), 16 at +2 by 0.10 eV (2%), and 10 at higher charges by 0.25 eV (5%), and at worst by 0.53 eV. About a tenth of charged sites have a potential that is centred away from the guest, and can be further off. VASP's r²SCAN, at the same structures, differed from 21 energies of solution by a mean of 0.04 eV (1.5%). A search twice as hard found a site over 0.1 eV lower for 16 of 81 charges, and ended that much higher for 3. Real films have rarer and deeper sites, and other defects, than a few small cells do, and their density may differ.", "film_alone": {"atoms_in_a_cell": {"Ge": 52, "Se": 52}, "density_g_per_cm3": 4.72, "r²SCAN_permittivity_at_Γ_as_a_median_of_three_cells": {"static": 15.19, "optical": 8.98}, "gap_at_Γ_eV": {"r²SCAN": 0.98, "r²SCAN+rVV10": 0.97, "PBEsol": 0.78, "HSE06": 1.33, "DD-PBE0": 1.3}}, "definitions": "An energy of solution is that of moving one atom from its own crystal (bcc Ta, relaxed in each semilocal method on a dense mesh), or from the vacuum, to the lowest site found in a cell. Any electrons go to or from the middle of that method's gap. A real contact sets another Fermi level, and each eV higher adds the charge × 1 eV, so a negative energy needn't mean that the metal dissolves. A charge is the whole cell's, and needn't be the guest's oxidation state. Its images are corrected by Kumagai and Oba's scheme. Charges from 0 to +5 were tried. A learned potential relaxed over 100 starts in a cell, in its voids and its bonds, and at each charge r²SCAN relaxed the lowest few and some others. The guest replaces no atom, so a slow reaction with the film could end lower. A charge has values only if r²SCAN leaves no loose electron, hole or spin in the film in at least half of the cells, though the film's own bonds may take up or give a pair of electrons. A level under 0 or over the gap lies in a band. Two of the film's atoms count as bonded up to 0.33 Å over their covalent radii's sum, unless both are Si, Ge, B or P and they share two or more N, O or C neighbours. A bond is listed as broken or made only if their distance also changes by over 0.5 Å, and a metal's contacts with metals, Si or Ge aren't listed.", "stablest_charge_at_mid-gap": {"r²SCAN": "+1", "r²SCAN+rVV10": "0", "PBEsol": "0", "HSE06": "+1", "DD-PBE0": "0"}, "its_mean_energy_of_solution_eV": {"from_its_crystal": {"r²SCAN": -0.41, "r²SCAN+rVV10": -0.47, "PBEsol": -0.77}, "from_the_free_atom": {"r²SCAN": -8.33, "r²SCAN+rVV10": -8.77, "PBEsol": -9.7, "HSE06": -8.02, "DD-PBE0": -8.29}}, "references'_moments_μB": {"the_free_atom": 3.0}, "mean_charge_levels_over_the_valence_edge_eV": {"r²SCAN": {"+5/+4": -0.15, "+4/+1": 0.01, "+1/0": 0.51}, "r²SCAN+rVV10": {"+5/+4": -0.15, "+4/+1": 0.0, "+1/0": 0.47}, "PBEsol": {"+5/+4": -0.29, "+4/+1": -0.07, "+1/0": 0.38}, "HSE06": {"+5/+4": -0.02, "+4/+1": 0.21, "+1/0": 0.75}, "DD-PBE0": {"+5/+4": 0.0, "+4/+1": 0.2, "+1/0": 0.63}}, "methods_agree_on": {"the_stablest_charge": false, "the_sign_from_its_crystal": true, "the_sign_from_the_free_atom": true}, "by_charge": {"0": {"mean_from_its_crystal_eV": {"r²SCAN": -0.39, "r²SCAN+rVV10": -0.47, "PBEsol": -0.77}, "mean_from_the_free_atom_eV": {"r²SCAN": -8.31, "r²SCAN+rVV10": -8.77, "PBEsol": -9.7, "HSE06": -7.93, "DD-PBE0": -8.29}, "r²SCAN_lowest_sites": {"cell 1": {"from_its_crystal_eV": -0.34, "film's_bonds_changed": {"broken": {"Ge–Se": 4}, "made": {"Ge–Se": 3}}, "neighbours_Å": "Se 2.48, Se 2.63, Ge 2.65, Se 2.66, Se 2.67, Ge 2.69, Ge 2.75, Ge 2.95", "guest's_Bader_charge_e": 1.57, "cell's_moment_μB": 1.0, "guest's_Hirshfeld_moment_μB": 0.19, "atoms_within_3.6_Å_of_the_guest_xyz": "Se 1.61 -1.73 -0.78; Se -2.32 1.20 -0.22; Ge 0.21 0.57 -2.58; Se -0.56 -1.35 2.23; Se 1.36 2.10 -0.91; Ge 0.04 1.14 2.44; Ge -1.67 -1.85 -1.15; Ge 2.55 -0.67 1.34"}, "cell 2": {"from_its_crystal_eV": -0.44, "film's_bonds_changed": {"broken": {"Ge–Ge": 2, "Ge–Se": 6}, "made": {"Ge–Ge": 3, "Ge–Se": 5}}, "neighbours_Å": "Se 2.50, Se 2.65, Se 2.69, Se 2.71, Ge 2.71, Se 2.73, Se 2.81", "guest's_Bader_charge_e": 1.69, "cell's_moment_μB": 1.0, "guest's_Hirshfeld_moment_μB": 0.44, "atoms_within_3.6_Å_of_the_guest_xyz": "Se -0.32 -1.88 -1.61; Se 0.07 -0.83 2.52; Se 2.40 -1.19 0.09; Se -2.60 -0.38 0.64; Ge -1.90 1.23 -1.50; Se 1.55 2.05 -0.90; Se -0.81 2.40 1.22; Ge 3.06 1.24 0.87; Ge -1.90 0.78 2.82"}}}, "+1": {"mean_from_its_crystal_eV": {"r²SCAN": -0.41, "r²SCAN+rVV10": -0.45, "PBEsol": -0.76}, "mean_from_the_free_atom_eV": {"r²SCAN": -8.33, "r²SCAN+rVV10": -8.75, "PBEsol": -9.69, "HSE06": -8.02, "DD-PBE0": -8.28}, "r²SCAN_lowest_sites": {"cell 1": {"from_its_crystal_eV": -0.35, "charge_correction_in_that_eV": 0.06, "film's_bonds_changed": {"broken": {"Ge–Se": 3}, "made": {"Ge–Se": 3}}, "neighbours_Å": "Se 2.45, Ge 2.65, Se 2.65, Se 2.67, Se 2.67, Ge 2.71, Ge 2.76, Ge 2.91", "guest's_Bader_charge_e": 1.61, "cell's_moment_μB": 0, "atoms_within_3.6_Å_of_the_guest_xyz": "Se 1.59 -1.66 -0.87; Ge 0.19 0.64 -2.57; Se -2.35 1.21 -0.22; Se -0.61 -1.33 2.22; Se 1.33 2.14 -0.87; Ge -0.01 1.17 2.44; Ge -1.71 -1.84 -1.14; Ge 2.54 -0.59 1.29"}, "cell 2": {"from_its_crystal_eV": -0.47, "charge_correction_in_that_eV": 0.09, "film's_bonds_changed": {"broken": {"Ge–Ge": 2, "Ge–Se": 12}, "made": {"Ge–Se": 9, "Ge–Ge": 4}}, "neighbours_Å": "Se 2.42, Se 2.46, Se 2.48, Se 2.57, Se 2.82, Se 2.99, Ge 3.09", "guest's_Bader_charge_e": 1.84, "cell's_moment_μB": 0, "atoms_within_3.6_Å_of_the_guest_xyz": "Se -1.73 -1.38 0.96; Se -1.57 1.13 -1.52; Se 1.23 -1.57 -1.47; Se 0.02 1.97 1.64; Se 1.14 -1.41 2.16; Se 2.46 1.49 -0.80; Ge -0.88 -0.06 2.96"}}}, "+3": {"mean_from_its_crystal_eV": {"r²SCAN": 0.57, "r²SCAN+rVV10": 0.52, "PBEsol": 0.34}, "mean_from_the_free_atom_eV": {"r²SCAN": -7.35, "r²SCAN+rVV10": -7.78, "PBEsol": -8.59, "HSE06": -7.06, "DD-PBE0": -7.32}, "r²SCAN_lowest_sites": {"cell 1": {"from_its_crystal_eV": 0.62, "charge_correction_in_that_eV": 0.68, "film's_bonds_changed": {"broken": {"Ge–Ge": 1, "Ge–Se": 3}, "made": {"Ge–Se": 3}}, "neighbours_Å": "Se 2.45, Se 2.55, Se 2.60, Ge 2.66, Ge 2.68, Ge 2.74, Se 2.86", "guest's_Bader_charge_e": 1.61, "cell's_moment_μB": 0, "atoms_within_3.6_Å_of_the_guest_xyz": "Se -1.93 -1.52 -0.04; Se 1.00 -0.71 -2.23; Se -0.33 2.37 1.03; Ge 0.28 0.47 2.60; Ge 0.90 -2.29 1.04; Ge -2.33 0.57 -1.31; Se 2.70 0.76 0.54; Ge 3.01 0.47 -1.83"}, "cell 2": {"from_its_crystal_eV": 0.52, "charge_correction_in_that_eV": 0.72, "film's_bonds_changed": {"broken": {"Ge–Ge": 2, "Ge–Se": 1}, "made": {"Ge–Se": 2}}, "neighbours_Å": "Ge 2.60, Ge 2.61, Se 2.61, Se 2.62, Ge 2.65, Se 2.65, Ge 2.67, Se 2.76", "guest's_Bader_charge_e": 1.49, "cell's_moment_μB": 0, "lowest_empty_level": {"over_the_film's_valence_edge_eV": 0.21, "share_on_the_guest": 0.33}, "atoms_within_3.6_Å_of_the_guest_xyz": "Ge 0.03 0.72 2.50; Ge -0.11 -2.07 -1.58; Se -1.84 -1.38 1.24; Se -0.86 2.47 -0.13; Ge -1.92 0.82 -1.63; Se 1.93 0.71 -1.67; Ge 2.39 0.91 0.77; Se 1.71 -2.16 0.19"}}}, "+4": {"mean_from_its_crystal_eV": {"r²SCAN": 1.04, "r²SCAN+rVV10": 1.0, "PBEsol": 0.61}, "mean_from_the_free_atom_eV": {"r²SCAN": -6.88, "r²SCAN+rVV10": -7.3, "PBEsol": -8.32, "HSE06": -6.65, "DD-PBE0": -6.91}, "r²SCAN_lowest_sites": {"cell 1": {"from_its_crystal_eV": 0.98, "charge_correction_in_that_eV": 1.0, "film's_bonds_changed": {"broken": {"Ge–Se": 4, "Ge–Ge": 1}, "made": {"Ge–Se": 6}}, "neighbours_Å": "Se 2.42, Se 2.56, Se 2.66, Se 2.67, Se 2.70, Ge 2.77", "guest's_Bader_charge_e": 1.72, "cell's_moment_μB": 1.0, "guest's_Hirshfeld_moment_μB": 0.73, "highest_filled_level": {"over_the_film's_valence_edge_eV": -0.53, "share_on_the_guest": 0.47}, "lowest_empty_level": {"over_the_film's_valence_edge_eV": 0.15, "share_on_the_guest": 0.34}, "atoms_within_3.6_Å_of_the_guest_xyz": "Se -2.01 1.28 0.46; Se 0.16 -1.72 1.89; Se -1.42 -1.89 -1.22; Se 2.26 -0.92 -1.09; Se 1.66 1.84 1.08; Ge 0.36 1.52 -2.29; Ge 3.14 1.33 -0.81"}, "cell 2": {"from_its_crystal_eV": 1.1, "charge_correction_in_that_eV": 1.07, "film's_bonds_changed": {"broken": {"Ge–Se": 4, "Ge–Ge": 2}, "made": {"Ge–Se": 7, "Ge–Ge": 1}}, "neighbours_Å": "Se 2.58, Se 2.64, Ge 2.66, Ge 2.67, Ge 2.71, Se 2.71, Se 2.71, Ge 3.16", "guest's_Bader_charge_e": 1.5, "cell's_moment_μB": 1.0, "guest's_Hirshfeld_moment_μB": 0.38, "atoms_within_3.6_Å_of_the_guest_xyz": "Se 0.02 2.25 1.26; Se -2.38 0.71 -0.90; Ge -1.72 -1.40 1.48; Ge 1.05 -0.17 2.45; Ge 0.10 -2.51 -1.01; Se 0.31 -0.45 -2.65; Se 2.69 -0.31 -0.12; Ge 0.65 2.49 -1.84"}}}, "+5": {"mean_from_its_crystal_eV": {"r²SCAN": 1.69, "r²SCAN+rVV10": 1.64, "PBEsol": 1.29}, "mean_from_the_free_atom_eV": {"r²SCAN": -6.23, "r²SCAN+rVV10": -6.66, "PBEsol": -7.64, "HSE06": -5.97, "DD-PBE0": -6.26}, "r²SCAN_lowest_sites": {"cell 1": {"from_its_crystal_eV": 1.82, "charge_correction_in_that_eV": 1.67, "film's_bonds_changed": {"broken": {"Ge–Se": 4, "Ge–Ge": 1}, "made": {"Ge–Se": 6}}, "neighbours_Å": "Se 2.40, Se 2.50, Se 2.52, Se 2.69, Se 2.73, Ge 2.82", "guest's_Bader_charge_e": 1.86, "cell's_moment_μB": 0, "lowest_empty_level": {"over_the_film's_valence_edge_eV": -0.18, "share_on_the_guest": 0.43}, "atoms_within_3.6_Å_of_the_guest_xyz": "Se -1.96 1.32 0.43; Se 0.19 -1.51 1.99; Se -1.31 -1.67 -1.36; Se 2.30 -0.88 -1.09; Se 1.68 1.89 1.02; Ge 0.43 1.64 -2.26; Ge 3.22 1.36 -0.84"}, "cell 2": {"from_its_crystal_eV": 1.55, "charge_correction_in_that_eV": 1.45, "film's_bonds_changed": {"broken": {"Ge–Se": 7, "Ge–Ge": 1}, "made": {"Ge–Se": 6, "Ge–Ge": 1}}, "neighbours_Å": "Se 2.42, Se 2.47, Se 2.52, Ge 2.70, Se 2.71, Ge 3.03", "guest's_Bader_charge_e": 1.74, "cell's_moment_μB": 0, "atoms_within_3.6_Å_of_the_guest_xyz": "Se 0.37 2.23 -0.88; Se 0.42 0.64 2.35; Se 0.19 -1.48 -2.04; Ge 2.64 -0.53 0.07; Se -1.12 -2.12 1.27; Ge -2.51 0.19 -1.68; Ge 0.98 2.83 1.40"}}}}, "charges_with_no_value": {"+2": "In r²SCAN a hole lies in the film, or in a new bond between its anions, in most or all of the cells."}, "doubts": ["Some of these results are doubtful; see the notes after them."], "notes_on_the_results": {"doubts": ["No lower charge than the stablest was tried.", "At charge 0 in cell 1, in PBEsol, much of the spin lies in the film, away from the guest.", "At charge 0 in cell 1, the program questions the state or energy in HSE06 and DD-PBE0 (gap_may_close).", "At charge 0 in cell 2, the program questions the state or energy in DD-PBE0 (gap_may_close).", "At charge 0 in cell 2, the charge may only just stay at the guest, as it didn't in the search's first look, which can have been at another site."]}, "run_times": ["the guest's starting places, by geometry alone, 2 runs: 8 to 9 s each on 4 vCPUs (AMD EPYC 9755).", "relaxations with a learned potential, and not DFT, 24 runs (105 atoms): 5 to 26 s each on one shared H100.", "relaxations at each charge, in r²SCAN at the searches' cutoff, in our DFT code, 2 runs (105 atoms): 362 to 391 s each on one H100.", "single points in r²SCAN, then r²SCAN+rVV10, then PBEsol, with the search for lower states, in our DFT code, 14 runs (104 to 105 atoms): 242 to 1,294 s each on 8 vCPUs (AMD EPYC, AMD EPYC 9755).", "single points in HSE06, then DD-PBE0, with the search for lower states, in our DFT code, 2 runs (104 atoms): 42 to 49 s each on one H200.", "relaxations of the film with the guest taken out, in r²SCAN at the searches' cutoff, in our DFT code, 2 runs (104 atoms): 1,262 to 1,991 s each on 4 vCPUs (AMD EPYC, AMD EPYC 9755).", "single points in r²SCAN, with the search for lower states, in our DFT code, 2 runs (104 atoms): 900 to 932 s each on 8 vCPUs (AMD EPYC 9755).", "single points in HSE06, then DD-PBE0, with the search for lower states, in our DFT code, 12 runs (105 atoms): 45 to 85 s each on one H100.", "relaxations at each charge, in r²SCAN at the searches' cutoff, in our DFT code, 2 runs (105 atoms): 2,737 to 5,026 s each on 4 vCPUs (AMD EPYC 9755).", "the free atom in r²SCAN, in our DFT code (1 atoms): 185 s on 8 vCPUs (Intel Xeon).", "the free atom in r²SCAN+rVV10, in our DFT code (1 atoms): 312 s on 8 vCPUs (Intel Xeon).", "the free atom in PBEsol, in our DFT code (1 atoms): 91 s on 8 vCPUs (AMD EPYC).", "the free atom in HSE06, in our DFT code (1 atoms): 146 s on 8 vCPUs (AMD EPYC).", "the free atom in DD-PBE0, in our DFT code (1 atoms): 156 s on 8 vCPUs (AMD EPYC 9755).", "the guest's own crystal, relaxed in r²SCAN, in our DFT code (1 atoms): 25 s on 8 vCPUs (Intel Xeon).", "the guest's own crystal, relaxed in r²SCAN+rVV10, in our DFT code (1 atoms): 25 s on 8 vCPUs (Intel Xeon).", "the guest's own crystal, relaxed in PBEsol, in our DFT code (1 atoms): 19 s on 8 vCPUs (AMD EPYC)."]}